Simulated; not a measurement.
{"formula": "B4C", "space_group": "Cm", "property": "sound speeds, the Debye temperature, and rough estimates of the thermal conductivity", "method": {"name": "Christoffel's equation for sound, starting from the crystal as relaxed in r²SCAN", "program": "VASP 6.6.1", "run_in": "r²SCAN", "by_quantity": ["Debye temperature, longitudinal speed of sound, transverse speed of sound: r²SCAN, from the elastic constants"], "in_general": "The elastic constants, from strained cells in the ground state's own method, give the speeds and the Debye temperature. Cahill's model gives the conductivity of a glass, and Slack's formula a rough one for the crystal, with no scattering calculated and the anharmonicity guessed from Poisson's ratio. In our test on 51 measured crystals, with r²SCAN's elastic constants, Slack's was typically off by a factor of 2.6, either way. The ground state's own program gives the stresses. Our own scripts fit the elastic constants to them, and apply the published formulas.", "caveats": ["Real boron carbide has mostly B₁₁C icosahedra and C–B–C chains, and is rhombohedral because the C takes different places in different icosahedra. In this ordered monoclinic model it always takes the same."]}, "structure": {"cell": {"a": 8.751, "b": 5.593, "c": 5.046, "beta": 118.82}, "sites": [["B", "2a", 0, 0, 0], ["B", "2a", 0.1854, 0, 0.6571], ["B", "2a", 0.3837, 0, 0.6315], ["B", "2a", 0.6941, 0, 0.809], ["B", "4b", 0.0249, 0.1625, 0.3241], ["B", "4b", 0.1328, 0.2569, 0.1188], ["B", "4b", 0.2511, 0.2544, 0.5144], ["B", "4b", 0.3569, 0.161, 0.3043], ["C", "2a", 0.1965, 0, 0.9943], ["C", "2a", 0.5731, 0, 0.9235], ["C", "2a", 0.8175, 0, 0.7013]], "relaxed_in": "r²SCAN", "starting_structure": "a calculated one from the Materials Project"}, "values": {"longitudinal_sound_speed_of_a_polycrystal_in_km/s": 14.43, "shear_sound_speed_of_a_polycrystal_in_km/s": 9.15, "Debye_mean_of_the_sound_speeds_in_km/s": 10.03, "highest_sound_speed_in_any_direction_in_km/s": 15.34, "lowest_sound_speed_in_any_direction_in_km/s": 8.14, "acoustic_impedance_of_a_polycrystal_in_MRayl": 36.7, "Debye_temperature_from_the_elastic_constants_in_K": 1545, "least_lattice_thermal_conductivity_at_300_K_by_Cahill's_model_in_W/(m_K)": 1.85, "lattice_thermal_conductivity_at_300_K_by_Slack's_formula_in_W/(m_K)": 108.3}, "notes_on_the_results": {"notes": ["Sound, from the elastic constants by VASP's r²SCAN: in a polycrystal 14.43 km/s lengthwise and 9.15 in shear, from a bulk modulus of 245 GPa, a shear modulus of 213 GPa and a density of 2.54 g/cm³. Its acoustic impedance is 36.7 MRayl.", "The three waves' speeds in km/s are 14.39, 8.91 and 8.81 along a; 14.96, 9.80 and 8.18 along b; 14.20, 10.00 and 8.47 along c. Over all directions they range from 8.14 to 15.34.", "Debye temperature: 1545 K, from a mean speed of 10.03 km/s, which is over the single crystal's directions and weights the slowest waves most.", "Cahill's model gives 1.85 W/(m K) at 300 K for the conductivity that its lattice would have as a glass, which is roughly the least that it could have.", "Slack's formula gives 110 W/(m K) at 300 K, for 15 atoms in the primitive cell and a Grüneisen parameter of 1.16, which is only guessed from Poisson's ratio, 0.16. No scattering of phonons was calculated."]}, "run_times": {"this_calculation": ["The learned potential PET-OMat, finite-difference Hessian to precondition DFT's relaxation, 9 runs (15 atoms): 10 to 13 s each on 4 vCPUs, summing to 1.8 min.", "VASP, r²SCAN relaxation in a fixed cell for the elastic constants, 9 runs (15 atoms, 180 k-points): from 59 s (2 steps) to 4.4 min (4 steps) on 16 vCPUs, summing to 24 min.", "Together these used 6.4 vCPU-hours."]}}